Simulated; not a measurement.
{"series": "The ions of Ta(NtBu)(NEt2)ₙ, in the gas", "what_changes": "the number of NEt2 ligands, n", "about": "These values are gathered from the members' own records, and the series may have further members that aren't given here. A pair of members is compared in the methods that have both. The methods disagree on it if two put it in opposite orders, each by more than any stated margin, and it's otherwise too close to tell if one is within that margin. Signs are counted likewise. A percentage is null where the mean size is within the margin. Agreement between methods doesn't show that they're right.", "quantities": [{"quantity": "the vertical ionisation energy, in eV", "methods_and_checks": ["Single points in PySCF, in a triple-zeta basis with diffuse functions (quadruple zeta for CCSD(T)), on ωB97X-D3(BJ) structures, with a shared spin–orbit shift and, unless the value is vertical, zero-point energy. A member may never have been made. The check that follows covers only the members that are marked as within it. On 24 measured vertical ionisation energies of transition metals' compounds (d⁰ and d¹⁰ halides and oxides, metallocenes and two carbonyls), ωB97M-V is off by a mean of 0.22 eV (2.3%), which passes the limit of 5% that was set beforehand, as do its trends."], "members": [{"member": "Ta(NtBu)", "note": "In ωB97M-V, Ta(NtBu)⁺ at the neutral's structure is a mixture of spins (⟨S²⟩ is 0.65, against 0.00 for a pure singlet), and no energy is corrected for that.", "ωB97M-V": 6.89, "PBE0-D3(BJ)": 6.73, "r²SCAN-D4": 6.6, "B2GP-PLYP-D3(BJ)": 6.73, "CCSD(T)": 6.92}, {"member": "Ta(NtBu)(NEt2)", "ωB97M-V": 6.11, "PBE0-D3(BJ)": 5.85, "r²SCAN-D4": 5.78, "B2GP-PLYP-D3(BJ)": 5.91}, {"member": "Ta(NtBu)(NEt2)2", "ωB97M-V": 6.2, "PBE0-D3(BJ)": 6.13, "r²SCAN-D4": 6.16, "B2GP-PLYP-D3(BJ)": 6.0}, {"member": "Ta(NtBu)(NEt2)3", "ωB97M-V": 7.31, "PBE0-D3(BJ)": 6.84, "r²SCAN-D4": 6.58, "B2GP-PLYP-D3(BJ)": 7.03}], "agreement": {"margin": 0.05, "all methods": {"on_each_member's_sign": {"agree": 4, "disagree": 0}, "on_each_pair's_order": {"agree": 5, "disagree": 0, "too_close_to_tell": 1}}, "PBE0-D3(BJ) against ωB97M-V": {"on_each_member's_sign": {"agree": 4, "disagree": 0}, "on_each_pair's_order": {"agree": 6, "disagree": 0}, "mean_difference": -0.24, "mean_absolute_difference_as_percent_of_the_mean_size": 3.6, "mean_absolute_difference_in_changes_between_members_as_percent_of_their_mean_size": 30.3}, "r²SCAN-D4 against ωB97M-V": {"on_each_member's_sign": {"agree": 4, "disagree": 0}, "on_each_pair's_order": {"agree": 5, "disagree": 0, "too_close_to_tell": 1}, "mean_difference": -0.347, "mean_absolute_difference_as_percent_of_the_mean_size": 5.2, "mean_absolute_difference_in_changes_between_members_as_percent_of_their_mean_size": 49.2}, "B2GP-PLYP-D3(BJ) against ωB97M-V": {"on_each_member's_sign": {"agree": 4, "disagree": 0}, "on_each_pair's_order": {"agree": 6, "disagree": 0}, "mean_difference": -0.21, "mean_absolute_difference_as_percent_of_the_mean_size": 3.2, "mean_absolute_difference_in_changes_between_members_as_percent_of_their_mean_size": 8.4}}}, {"quantity": "the adiabatic ionisation energy, in eV", "methods_and_checks": ["Single points in PySCF, in a triple-zeta basis with diffuse functions (quadruple zeta for CCSD(T)), on ωB97X-D3(BJ) structures, with a shared spin–orbit shift and, unless the value is vertical, zero-point energy. A member may never have been made. Each ion has the lowest form that any start reached. Other isomers weren't searched for, and may lie lower. The check that follows covers only the members that are marked as within it. On 23 measured adiabatic ionisation energies of transition metals' compounds (small oxides, carbonyls, Cp compounds and three monofluorides), ωB97M-V is off by a mean of 0.22 eV (2.9%), which passes the limit of 5% that was set beforehand, as do its trends."], "members": [{"member": "Ta(NtBu)", "note": "The methods disagree on the spin of Ta(NtBu)⁺: the triplet is lower in PBE0-D3(BJ) and r²SCAN-D4, by up to 0.06 eV. The relaxed Ta(NtBu)⁺ is taken as the singlet in every method. In ωB97M-V, Ta(NtBu)⁺ is a mixture of spins (⟨S²⟩ is 0.63, against 0.00 for a pure singlet), and no energy is corrected for that.", "ωB97M-V": 6.89, "PBE0-D3(BJ)": 6.74, "r²SCAN-D4": 6.64, "B2GP-PLYP-D3(BJ)": 6.77, "CCSD(T)": 6.97}, {"member": "Ta(NtBu)(NEt2)", "note": "Ta(NtBu)(NEt2)⁺ has 1 new Ta–C contact at a bonding distance (2.64 Å). So this value isn't comparable with an intact ion's.", "ωB97M-V": 5.83, "PBE0-D3(BJ)": 5.59, "r²SCAN-D4": 5.52, "B2GP-PLYP-D3(BJ)": 5.66}, {"member": "Ta(NtBu)(NEt2)2", "note": "Ta(NtBu)(NEt2)2⁺ has 2 new Ta–C contacts at a bonding distance (2.64, 2.75 Å) and 1 new Ta–H contact at a bonding distance (2.31 Å). So this value isn't comparable with an intact ion's.", "ωB97M-V": 5.65, "PBE0-D3(BJ)": 5.5, "r²SCAN-D4": 5.52, "B2GP-PLYP-D3(BJ)": 5.37}, {"member": "Ta(NtBu)(NEt2)3", "ωB97M-V": 6.9, "PBE0-D3(BJ)": 6.66, "r²SCAN-D4": 6.51, "B2GP-PLYP-D3(BJ)": 6.8}], "agreement": {"margin": 0.05, "all methods": {"on_each_member's_sign": {"agree": 4, "disagree": 0}, "on_each_pair's_order": {"agree": 4, "disagree": 0, "too_close_to_tell": 2}}, "PBE0-D3(BJ) against ωB97M-V": {"on_each_member's_sign": {"agree": 4, "disagree": 0}, "on_each_pair's_order": {"agree": 5, "disagree": 0, "too_close_to_tell": 1}, "mean_difference": -0.195, "mean_absolute_difference_as_percent_of_the_mean_size": 3.1, "mean_absolute_difference_in_changes_between_members_as_percent_of_their_mean_size": 7.5}, "r²SCAN-D4 against ωB97M-V": {"on_each_member's_sign": {"agree": 4, "disagree": 0}, "on_each_pair's_order": {"agree": 4, "disagree": 0, "too_close_to_tell": 2}, "mean_difference": -0.27, "mean_absolute_difference_as_percent_of_the_mean_size": 4.3, "mean_absolute_difference_in_changes_between_members_as_percent_of_their_mean_size": 17.5}, "B2GP-PLYP-D3(BJ) against ωB97M-V": {"on_each_member's_sign": {"agree": 4, "disagree": 0}, "on_each_pair's_order": {"agree": 5, "disagree": 0, "too_close_to_tell": 1}, "mean_difference": -0.168, "mean_absolute_difference_as_percent_of_the_mean_size": 2.7, "mean_absolute_difference_in_changes_between_members_as_percent_of_their_mean_size": 12.3}}}, {"quantity": "the adiabatic electron affinity, in eV", "methods_and_checks": ["Single points in PySCF, in a triple-zeta basis with diffuse functions (quadruple zeta for CCSD(T)), on ωB97X-D3(BJ) structures, with a shared spin–orbit shift and, unless the value is vertical, zero-point energy. A member may never have been made. Each ion has the lowest form that any start reached. Other isomers weren't searched for, and may lie lower. The check that follows covers only the members that are marked as within it. On 36 measured adiabatic electron affinities of transition metals' compounds (mostly oxides and carbonyls, with only two halides), ωB97M-V is off by a mean of 0.20 eV (9.8%), which passes the limit of 12% that was set beforehand, as do its trends."], "members": [{"member": "Ta(NtBu)", "note": "In the reference determinant of CCSD(T), Ta(NtBu)⁻ is a mixture of spins (⟨S²⟩ is 2.20, against 2.00 for a pure triplet), which makes CCSD(T) and B2GP-PLYP-D3(BJ) less sure.", "ωB97M-V": 0.41, "PBE0-D3(BJ)": 0.55, "r²SCAN-D4": 0.63, "B2GP-PLYP-D3(BJ)": 0.22, "CCSD(T)": 0.5}, {"member": "Ta(NtBu)(NEt2)", "ωB97M-V": 0.69, "PBE0-D3(BJ)": 0.59, "r²SCAN-D4": 0.64, "B2GP-PLYP-D3(BJ)": 0.49}, {"member": "Ta(NtBu)(NEt2)2", "ωB97M-V": 0.5, "PBE0-D3(BJ)": 0.39, "r²SCAN-D4": 0.4, "B2GP-PLYP-D3(BJ)": 0.49}, {"member": "Ta(NtBu)(NEt2)3", "note": "In ωB97M-V the anion lies above the neutral and a free electron, so it's at best metastable.", "ωB97M-V": -0.3, "PBE0-D3(BJ)": -0.39, "r²SCAN-D4": -0.34, "B2GP-PLYP-D3(BJ)": -0.55}], "agreement": {"margin": 0.05, "all methods": {"on_each_member's_sign": {"agree": 4, "disagree": 0}, "on_each_pair's_order": {"agree": 3, "disagree": 1, "too_close_to_tell": 2}}, "PBE0-D3(BJ) against ωB97M-V": {"on_each_member's_sign": {"agree": 4, "disagree": 0}, "on_each_pair's_order": {"agree": 4, "disagree": 1, "too_close_to_tell": 1}, "mean_difference": -0.04, "mean_absolute_difference_as_percent_of_the_mean_size": 23.2, "mean_absolute_difference_in_changes_between_members_as_percent_of_their_mean_size": 24.8}, "r²SCAN-D4 against ωB97M-V": {"on_each_member's_sign": {"agree": 4, "disagree": 0}, "on_each_pair's_order": {"agree": 4, "disagree": 1, "too_close_to_tell": 1}, "mean_difference": 0.0075, "mean_absolute_difference_as_percent_of_the_mean_size": 21.6, "mean_absolute_difference_in_changes_between_members_as_percent_of_their_mean_size": 31.7}, "B2GP-PLYP-D3(BJ) against ωB97M-V": {"on_each_member's_sign": {"agree": 4, "disagree": 0}, "on_each_pair's_order": {"agree": 5, "disagree": 0, "too_close_to_tell": 1}, "mean_difference": -0.163, "mean_absolute_difference_as_percent_of_the_mean_size": 34.2, "mean_absolute_difference_in_changes_between_members_as_percent_of_their_mean_size": 23.9}}}, {"quantity": "the peak of the total cross section for ionisation by electrons, in Å²", "methods_and_checks": ["The binary-encounter-Bethe (BEB) model, on PySCF's Hartree–Fock orbitals with its threshold moved to DFT's ionisation energy, or on G₀W₀'s levels from ωB97X-D3(BJ). Both have core potentials beyond Ne. On 1 measured peak cross section of a transition metal's compound, BEB on Hartree–Fock's levels is off by 0.30 Å² (2.0%), but that is too few to judge."], "members": [{"member": "Ta(NtBu)", "BEB on Hartree–Fock's levels": 18.8, "BEB on G₀W₀'s levels": 21.1}, {"member": "Ta(NtBu)(NEt2)", "BEB on Hartree–Fock's levels": 30.5, "BEB on G₀W₀'s levels": 35.2}, {"member": "Ta(NtBu)(NEt2)2", "BEB on Hartree–Fock's levels": 43.0, "BEB on G₀W₀'s levels": 49.9}, {"member": "Ta(NtBu)(NEt2)3", "BEB on Hartree–Fock's levels": 55.3}], "agreement": {"BEB on G₀W₀'s levels against BEB on Hartree–Fock's levels": {"on_each_member's_sign": {"agree": 3, "disagree": 0}, "on_each_pair's_order": {"agree": 3, "disagree": 0}, "mean_difference": 4.63, "mean_absolute_difference_as_percent_of_the_mean_size": 15.1, "mean_absolute_difference_in_changes_between_members_as_percent_of_their_mean_size": 19.0}}}, {"quantity": "the mean static electronic polarisability, in Å³", "methods_and_checks": ["ωB97M-V without its VV10 term, in PySCF, with all electrons in x2c-TZVPPall and diffuse functions. The polarisability is the electronic part alone, from the dipole in small static fields. The check that follows covers only the members that are marked as within it. On 16 measured polarisabilities (of hydrides, halides, three metallocenes and OsO4), ωB97M-V is off by a mean of 0.31 Å³ (3.6%), which passes the limit of 6% that was set beforehand, as do its trends."], "members": [{"member": "Ta(NtBu)", "ωB97M-V": 20.7}, {"member": "Ta(NtBu)(NEt2)", "ωB97M-V": 28.7}, {"member": "Ta(NtBu)(NEt2)2", "ωB97M-V": 33.6}, {"member": "Ta(NtBu)(NEt2)3", "ωB97M-V": 41.4}]}]}